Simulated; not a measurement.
{"formula": "Ti4CrGa3", "space_group": "I4/mmm", "property": "plasma frequency and Fermi velocity", "method": {"name": "r²SCAN", "program": "The DFT code and BoltzTraP2 26.3.1", "known_error": "In our tests on 28 metals, its plasma frequencies missed the measured ones by 13% in the median and were mostly too high, most of all in the magnets Fe and FeSn, at 1.7 and 2.6 times the measured."}, "notes": ["BoltzTraP2 interpolated the bands from 380 irreducible k-points. The sums over the Fermi surface are at 300 K, without spin–orbit coupling. The plasma frequency is Drude's, unscreened. All electrons are taken to have one mean free path λ, which isn't calculated. Correlations that make electrons heavier are left out.", "The remaining notes are on the crystal's structure and ground state.", "r²SCAN puts the magnetic metals Cr, Fe and Co too low in energy beside many of their compounds, so one that has been made can seem unstable, most of all where that element is among its competing phases."], "values": {"plasma_frequency_eV": 2.55, "rms_fermi_velocity_1e5_m_per_s": 2.47, "resistivity_times_mean_free_path_1e-16_ohm_m2": 19.6, "lowest_plasma_frequency_eV": 2.35, "highest_plasma_frequency_eV": 2.65, "resistivity_times_mean_free_path_along_best_axis_1e-16_ohm_m2": 18.2, "resistivity_times_mean_free_path_along_worst_axis_1e-16_ohm_m2": 23.3}, "structure": {"cell": {"a": 4.344, "c": 12.722}, "sites": [["Ti", "8g", 0, 0.5, 0.1204], ["Cr", "2a", 0, 0, 0], ["Ga", "2b", 0, 0, 0.5], ["Ga", "4e", 0, 0, 0.2428]], "relaxed_in": "r²SCAN", "starting_structure": "a calculated one from the Alexandria database"}, "ground_state": {"method": "r²SCAN", "program": "dft", "energy_above_hull_meV_per_atom": 86, "magnetic_order": "none"}, "notes_on_the_results": {"notes": ["The plasma frequency is 2.65 eV in the ab plane and 2.35 along c, with a root mean square of 2.55. On their own k-mesh, these sums have 0.61 states per eV and atom at the Fermi level.", "The resistivity times λ is 18.2 × 10⁻¹⁶ Ω m² in the ab plane and 23.3 along c, with a harmonic mean of 19.6."]}, "run_times": {"this_property": ["r²SCAN single point with band energies, 2 runs (8 atoms, 400 k-points): 16 s (bands at 87 k-points) and 20 s (bands at 161 k-points) on 4 vCPUs (AMD EPYC).", "r²SCAN single point with band energies, 3 runs (8 atoms, 400 k-points): from 9 s to 10 s (both of those: bands at 320 k-points) on 16 vCPUs (AMD EPYC), summing to 29 s.", "BoltzTraP2, band interpolation and Boltzmann transport, 3 runs (8 atoms, 5 bands): from 2 s (87 irreducible k-points) to 3 s (380 irreducible k-points) on 4 vCPUs (AMD EPYC), summing to 8 s.", "Together these used 11 vCPU-minutes."]}}